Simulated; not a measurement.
{"step": "AlH(CH3)2* → Al(CH3)2* + H*", "covered_by": "(EtCp)*, 4 in the cell, or 2.5 a nm²", "abbreviations": {"EtCp": "ethylcyclopentadienyl, C7H9"}, "face": "RuAl(100)", "about": "Part of a network of reactions for the thermal atomic layer deposition of RuAl on itself. The slab was cut from the crystal at rev-vdW-DF2's lattice (a = 2.993 Å), and is 8.8 Å thick, with its lowest 57% of atoms held and Al outermost. In rev-vdW-DF2 it had the lowest surface energy of 8 endings of 5 low-index faces that aren't polar, each in its smallest cell, at chemical potentials midway between those of the film's equilibria with its two neighbouring solids. In rev-vdW-DF2's tests of this slab with Cl, CO and an adatom, a finer k-mesh than the energies' moved an energy of adsorption by up to 0.02 eV (0.9%), a wider cell (where the site was the same) by 0.02 eV (0.9%), and more held layers by 0.02 eV (1.2%), where the percentages are of those energies' mean size.", "method": "Plane-wave PAW DFT in our DFT code. rev-vdW-DF2 made the structures and vibrations, from starts that learned potentials proposed, and r²SCAN+rVV10, optB88-vdW and RPBE are single points on those structures. optB88-vdW is close kin to rev-vdW-DF2, so their agreement shows little. RPBE has no dispersion, so it binds large fragments too weakly, to the slab and to each other. A star marks what is adsorbed. Energies are electronic, with no zero-point energy unless they say so. PET-MAD ran with D3 dispersion. The slab is Al72Ru54, with its lowest 72 atoms held, in a cell of 1.61 nm² by 27.5 Å, with a dipole correction. Its k-mesh is 2×2 shifted for structures and 3×3 for energies, which are extrapolated from a Gaussian smearing of 0.2 eV. Each energy had a search for lower electronic states. rev-vdW-DF2's also tested for a magnet, and the other methods have spin only where it found one. In a bond or a structure the slab's atoms are marked (s) and the layer's (l), and z is from the slab's highest atom under the layer alone. Atoms count as bonded within 1.22 times the sum of their covalent radii plus 0.1 Å, and hollows of different stacking aren't told apart. Wavenumbers are with the slab held still, so by the reduced mass the stretch of a bond to one of its atoms is too low, by up to about half where that atom is much the lighter. The layer is held still too, so the stretch of a heavy atom's bond to one of its light atoms can be several times too low. The layer's copies are spectators, and whatever the equation names is added to them. Every structure has that same count, which stay whole on the slab but are arranged anew, and its energy is taken against the layer alone, as its own search arranged it, which needn't be the lowest way. What is added can squeeze the spectators into the rest of a small cell, which can cost more than on a wide face at this coverage. Only a metal atom that is added, bare or in a complex, may bond to spectators, and not if one of its ligands is their like. Any other bond to one counts as another species, and so as another step. Whether such a layer would form, or last at a process's temperature, isn't tested here. Each reactant and product is at its lowest found, in a cell of its own with the whole layer. But AlH(CH3)2* was sought by landing the free molecule, so a lower form may lie behind a barrier. A path may pass through such a form, and the values still count from the given one.", "the_layer_alone_in_rev-vdW-DF2": {"copies_by_their_bonds": {"C to 1 Al": 4}}, "search": "The learned potential PET-MAD began 18 scans and 40 guesses with the bonds half made, tried tops in 80 further arrangements of the spectators, and refined the lowest. DFT tried 3 of its lowest paths, and a lower one may exist. Moves between sites, of the spectators too, are taken to be faster than the step.", "known_errors": ["Against 15 barriers of small molecules on Ru, Rh, Ir and NiAl, derived from measurements (three are those of functionals that match molecular beams, one of them RPBE), the mean absolute error was 0.41 eV (46% of the mean size) in rev-vdW-DF2, 0.50 (55%) in r²SCAN+rVV10, 0.35 (39%) in optB88-vdW and 0.16 (18%) in RPBE. On average rev-vdW-DF2 put the 7 from the gas 0.56 eV (77%) too low, the 5 splittings on the surface 0.29 eV (31%) too low and the 3 recombinations 0.28 eV (22%) too high. In rev-vdW-DF2, 29 differences between them of over 0.2 eV (0.87 on average) were 58% off, and 86% had the right sign. So rev-vdW-DF2 missed our pass mark (0.2 eV and 25%, with differences under 50% off and 85% right in sign). RPBE met it. Trends between faces are barely tested. No measured case had a halogen, a precursor or a large ligand, or was on Mo or a silicide.", "In all 26 whole reactions that were checked against tabulated enthalpies (of metal halides, carbonyls and RuO₄), all four methods put the way from the gaseous precursor to the film too far uphill, by a mean 1.6 to 1.9 eV a molecule (47% to 57% of the mean size). Their spread doesn't show this error, and how it's shared among the steps is unknown.", "That check is of clean faces. Among spectators only two values were checked, water's binding among O on Ru and CO's barrier to burning among O on Rh (with 0.44 of a layer, against the measured 0.5), and the mean absolute error was 0.18 eV (20% of the mean size) in rev-vdW-DF2, 0.33 (37%) in r²SCAN+rVV10, 0.18 (21%) in optB88-vdW and 0.27 (30%) in RPBE. These are too few for a pass.", "A lower arrangement may exist. A fragment that is no step's reactant has seldom had such a start.", "Of 161 random states and tops on covered faces, a search twice as long from another seed found one lower by over 0.1 eV for 29 (18%), by 1.12 eV at most, and only a higher one for 25. It found one for 1 of the 2 that had none.", "In 14 random cases with no spin in the narrower cells, VASP's r²SCAN+rVV10 gave the saddles' heights over their two ends within 0.008 eV of this program's on average (1.0% of their mean size), and 0.04 eV at worst."], "outcome": "The top is a saddle that was converged on DFT's forces, with a negative curvature along its mode. DFT relaxations from its two sides gave the structures before and after it. Those could stop at 0.05 eV/Å, so either may be a shelf and no true minimum.", "top_above_the_reactants_eV": {"covered": {"rev-vdW-DF2": 1.45, "r²SCAN+rVV10": 1.62, "optB88-vdW": 1.47, "RPBE": 1.59, "range": "0.17 eV, 11% of their mean size (0.17 eV without RPBE)"}, "clean": {"rev-vdW-DF2": 1.08, "r²SCAN+rVV10": 1.28, "optB88-vdW": 1.05, "RPBE": 1.0}}, "top_above_the_free_molecule_eV": {"covered": {"rev-vdW-DF2": 0.22, "r²SCAN+rVV10": 0.07, "optB88-vdW": 0.22, "RPBE": 1.79, "range": "1.72 eV, 299% of their mean size (0.15 eV without RPBE)", "signs": "agree"}, "clean": {"rev-vdW-DF2": -0.91, "r²SCAN+rVV10": -0.96, "optB88-vdW": -0.92, "RPBE": -0.28}}, "top_above_the_products_eV": {"covered": {"rev-vdW-DF2": 0.53, "r²SCAN+rVV10": 0.28, "optB88-vdW": 0.49, "RPBE": 0.13, "range": "0.40 eV, 112% of their mean size (0.25 eV without RPBE)"}, "clean": {"rev-vdW-DF2": 0.23, "r²SCAN+rVV10": 0.22, "optB88-vdW": 0.24, "RPBE": 0.24}}, "reaction_energy_eV": {"covered": {"rev-vdW-DF2": 0.92, "r²SCAN+rVV10": 1.35, "optB88-vdW": 0.98, "RPBE": 1.47, "range": "0.55 eV, 47% of their mean size (0.43 eV without RPBE)", "signs": "agree"}, "clean": {"rev-vdW-DF2": 0.85, "r²SCAN+rVV10": 1.06, "optB88-vdW": 0.81, "RPBE": 0.76}}, "rise_of_the_top_from_the_clean_face_eV": {"rev-vdW-DF2": 1.13, "r²SCAN+rVV10": 1.03, "optB88-vdW": 1.14, "RPBE": 2.07, "range": "1.04 eV, 77% of their mean size (0.11 eV without RPBE)", "signs": "agree"}, "entrance": {"about": "A rough estimate of what it costs to get through the layer. PET-MAD pressed the molecule through the layer onto the slab and lifted it off in several ways, and DFT relaxed only the highest point of the lowest one or two, with the height of its centre held and springs that keep its bonds from stretching far, which can raise it. A point whose layer then moved by over 0.8 Å is passed over, so the easiest way in may be lower. It lay 5.6 Å from the slab. That is no saddle, it includes any rearranging of the layer, and the factor has no entropy. The layer moved by up to 0.5 Å in that relaxation, so a point further in may lie higher.", "above_the_free_molecule_eV": {"r²SCAN+rVV10": 0.72, "optB88-vdW": 0.25, "RPBE": 0.9, "signs": "agree"}, "°C": [200, 300, 400], "log10_Boltzmann_factor": {"rev-vdW-DF2": [-3.6, -3.0, -2.5], "r²SCAN+rVV10": [-7.6, -6.3, -5.4], "optB88-vdW": [-2.6, -2.2, -1.8], "RPBE": [-9.5, -7.9, -6.7], "range": [6.9, 5.7, 4.9], "range_without_RPBE": [5.0, 4.1, 3.6]}}, "rates": {"about": "By transition-state theory, at kT/h over the highest in free energy of the top and the two sides, with no tunnelling, diffusion or count of equivalent paths. Where two fragments meet, a constant is per site, and is to be multiplied by both coverages. The adsorbate's atoms vibrate harmonically on a rigid slab, with imaginary modes and those under 50 cm⁻¹ raised to that, which understates the entropy of what is loosely bound. They leave out the layer's own vibrations and the entropy of its arrangements.", "°C": [200, 300, 400], "forward": {"rev-vdW-DF2_zero_point_change_to_the_top_eV": -0.08, "rev-vdW-DF2_prefactor_over_the_top_at_300_°C_per_s": "1.1e+13", "log10_rate_constant_per_s": {"rev-vdW-DF2": [-1.6, 1.0, 2.8], "r²SCAN+rVV10": [-3.5, -0.6, 1.5], "optB88-vdW": [-1.9, 0.8, 2.6], "RPBE": [-3.2, -0.3, 1.8], "range": [1.9, 1.6, 1.3], "range_without_RPBE": [1.9, 1.6, 1.3]}}, "backward": {"rev-vdW-DF2_zero_point_change_to_the_top_eV": -0.07, "rev-vdW-DF2_prefactor_over_the_top_at_300_°C_per_s": "9.9e+12", "log10_rate_constant_per_s": {"rev-vdW-DF2": [8.0, 9.0, 9.6], "r²SCAN+rVV10": [10.7, 11.1, 11.5], "optB88-vdW": [8.4, 9.2, 9.8], "RPBE": [12.3, 12.5, 12.6], "range": [4.3, 3.5, 3.0], "range_without_RPBE": [2.7, 2.1, 1.9]}}, "from_the_gas": {"about": "Of an ideal gas that is trapped at every collision, and then either leaves or takes this step, on 15 sites a nm². It assumes a free way to where the path begins, which may be a ready hole in the layer, so the real chance may be orders of magnitude lower, as by the entrance's factor.", "collisions_per_site_and_s_at_10_Pa": [11000.0, 9600.0, 8900.0], "log10_chance_per_collision_if_the_way_in_is_free": {"rev-vdW-DF2": [-9.0, -8.4, -8.0], "r²SCAN+rVV10": [-7.4, -7.1, -6.8], "optB88-vdW": [-8.9, -8.4, -8.0], "RPBE": [-25.6, -22.2, -19.7], "range": [18.2, 15.1, 12.9], "range_without_RPBE": [1.6, 1.3, 1.2]}}}, "in_rev-vdW-DF2": {"apart": {"AlH(CH3)2*": "Al to 4 Al and 1 Ru; C to 1 Al; H to 1 Al", "Al(CH3)2*": "Al to 3 Al and 1 Ru; C to 1 Al; Al to a spectator's C", "H*": "H to 1 Ru"}, "along_the_path": {"before": {"eV_against_the_top_on_the_structures_mesh": -1.27, "parting_Al1–H10_Å": 1.77, "bonded": "Al to 4 Al and 1 Ru; C to 1 Al; H to 1 Al"}, "top": {"eV_against_the_top_on_the_structures_mesh": 0.0, "parting_Al1–H10_Å": 4.06, "bonded": "Al to 3 Al and 1 Ru; C to 1 Al; H to 1 Al; Al to a spectator's C"}, "after": {"eV_against_the_top_on_the_structures_mesh": -0.7, "parting_Al1–H10_Å": 5.06, "bonded": "Al to 3 Al and 1 Ru; H to 1 Ru; Al to a spectator's C"}}, "at_the_top": {"bonds_to_the_slab_Å": {"Al1–Al(s)": [2.5, 2.74, 2.96], "Al1–Ru(s)": [2.73], "C2–Al(s)": [2.54], "H10–Al(s)": [1.68]}, "own_bonds_Å": {"Al1–C2": 2.05, "Al1–C6": 2.0}, "bader_charge_e": -0.15, "bader_charges_e": {"Al1": 2.05, "C2": -0.78, "C6": -0.69}, "work_function_eV": {"the_layer_alone": 3.54, "with_it": 3.68}, "wavenumbers_cm-1": "759i 92 145 172 182 193 224 232 265 283 513 540 562 589 610 646 671 1185 1208 1366 1398 1405 1409 1531 2873 2904 2962 2969 2981 3013", "to_the_nearest_spectators_Å": ["Al1–C(l) 2.34", "H5–H(l) 2.03", "H9–H(l) 2.10", "H3–H(l) 2.16"], "structure_Å": "Al1 0.00 0.00 1.58; C2 1.77 0.53 2.45; H3 2.78 0.71 2.03; H4 1.94 -0.23 3.23; H5 1.52 1.48 2.96; C6 -1.44 0.38 2.92; H7 -1.70 -0.55 3.45; H8 -1.08 1.09 3.67; H9 -2.39 0.79 2.54; H10 -0.18 4.01 0.93; Ru(s) -0.08 0.50 -1.10; Al(s) -2.32 0.57 -0.18; Al(s) -0.09 -1.81 -0.14; Al(s) 2.13 0.55 -0.06; Al(s) -0.09 2.70 -0.12; C(l) 0.02 -2.32 1.92; H(l) 1.53 3.42 2.35; H(l) -1.92 2.84 2.65; H(l) 4.72 0.01 2.69"}}, "notes": ["Some of the clean face's values are from a cell of another width.", "In RPBE the reactant lies above the free molecule at this structure, so barriers and rates from that state mean little there."], "notes_on_the_results": {"doubts": ["In rev-vdW-DF2 1 of 5 starts of Al(CH3)2* didn't stay as they were. The lowest of those bonded to a spectator, or changed or pushed off one, 0.02 eV above the given state."]}, "run_times": ["a search for a fragment's layers with the learned potential PET-MAD (302 atoms): 15,722 s on 16 vCPUs (Intel Xeon).", "anneals by molecular dynamics, and relaxations with a learned potential, and not DFT (190 atoms): 72 s on one shared H100.", "relaxations with a learned potential, and not DFT (190 atoms): 4 s on one shared H100.", "rev-vdW-DF2 relaxation of a slab in our DFT code, 5 runs (190 atoms): 545 to 1,588 s each on 16 vCPUs (AMD EPYC, Intel Xeon).", "rev-vdW-DF2 single point on a slab in our DFT code, with a search for lower electronic states, 4 runs (190 to 200 atoms): 68 to 1,295 s each on 16 vCPUs (AMD EPYC, Intel Xeon).", "a search for a fragment's poses with the learned potential PET-MAD (136 atoms): 1,390 s on 16 vCPUs (Intel Xeon).", "a search for a step's saddles with the learned potential PET-MAD, 2 runs (136 to 200 atoms): 1,765 to 6,141 s each on 16 vCPUs (AMD EPYC, Intel Xeon).", "a search for a fragment's poses among spectators with the learned potential PET-MAD (200 atoms): 3,751 s on 16 vCPUs (Intel Xeon).", "rev-vdW-DF2 search for a saddle and its ends in our DFT code, with the learned potential PET-MAD choosing the steps (200 atoms): 1,967 s on 16 vCPUs (AMD EPYC).", "r²SCAN+rVV10 single point on a slab in our DFT code, with a search for lower electronic states, 2 runs (190 to 200 atoms): 257 to 511 s each on 16 vCPUs (AMD EPYC, Intel Xeon).", "optB88-vdW single point on a slab in our DFT code, with a search for lower electronic states, 2 runs (190 to 200 atoms): 79 to 448 s each on 16 vCPUs (AMD EPYC, Intel Xeon).", "RPBE single point on a slab in our DFT code, with a search for lower electronic states, 2 runs (190 to 200 atoms): 64 to 75 s each on 16 vCPUs (AMD EPYC).", "rev-vdW-DF2 force constants of an adsorbate by finite differences in our DFT code, 2 runs (200 atoms): 817 to 2,730 s each on 16 vCPUs (AMD EPYC, Intel Xeon)."]}